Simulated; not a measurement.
{"formula": "ThNI", "space_group": "P4/nmm", "property": "point defect", "of": {"defect": "I vacancy"}, "method": {"name": "r²SCAN+rVV10 supercell at one k-point, searched from several starting structures in PBEsol, corrected for its size, and set against HSE06's band edges", "program": "VASP 6.6.1, with our DFT code for the band edges and the permittivity, and pydefect 0.10.1 for the correction", "known_error": "Seven anion vacancies' levels were 0.6 eV from measured ones on average; formation energies were 0.5 eV off for Schottky and Frenkel pairs, nearly all in halides, and a like calculation of neutral oxygen vacancies was 0.8 eV off."}, "notes": ["The remaining notes are on the crystal's structure and ground state.", "The gap in r²SCAN+rVV10 is typically 20 to 30% too narrow, by our tests.", "With spin–orbit coupling a gap in r²SCAN+rVV10 is usually too narrow, so it needn't be nearer the real one than the gap without."], "caution": "Some of these results are doubtful; see the notes after them.", "structure": {"origin_choice": 2, "cell": {"a": 4.108, "c": 9.267}, "sites": [["Th", "2c", 0.25, 0.25, 0.1227], ["N", "2a", 0.75, 0.25, 0], ["I", "2c", 0.25, 0.25, 0.6643]], "relaxed_in": "r²SCAN+rVV10", "starting_structure": "a calculated one from the Materials Project"}, "values": {"host_band_gap_eV": 3.71, "stable_charges": [1, 0, -1], "further_charges_may_be_stable": true, "transition_levels": [{"charges": "+1/0", "above_valence_band_eV": 2.73, "below_conduction_band_eV": 0.99}, {"charges": "0/-1", "above_valence_band_eV": 3.44, "below_conduction_band_eV": 0.28}], "formation_energy_with_fermi_level_at_valence_band_top_eV": {"+1": -1.71, "0": 1.02, "-1": 4.45}, "formation_energy_with_fermi_level_in_mid_gap_eV": 0.15, "growth_for_these_energies": {"favours_the_defect": "most", "chemical_potentials_from_elements_at_0_K_eV": {"I": -2.58}, "in_equilibrium_with": ["solid ThN from the Materials Project"]}, "opposite_growth": {"chemical_potentials_from_elements_at_0_K_eV": {"I": -1.06}, "in_equilibrium_with": ["I₂ gas at 1000 K and 1 bar"], "adds_to_formation_energy_eV": 1.52}, "unpaired_electrons": {"+1": 0, "0": 1, "-1": 0}, "capture_of_a_carrier": {"charge_before": 0, "captures": "hole", "zero_phonon_line_eV": 2.73, "relaxation_energy_eV": 0.48, "mean_phonon_energy_meV": 44, "huang_rhys_factor": 10.9, "classical_barrier_to_nonradiative_capture_eV": 2.6, "emission_peak_if_radiative_eV": 2.24, "emission_width_at_300_K_eV": 0.41}}, "ground_state": {"method": "r²SCAN+rVV10", "program": "our DFT code", "energy_above_hull_meV_per_atom": 0, "magnetic_order": "none"}, "notes_on_the_results": {"notes": ["Charges from +1 to −1 were calculated, in a supercell of 48 atoms whose images lie 11.6 Å apart. There, at one k-point, VASP relaxed five defect structures with PBEsol, and then, with r²SCAN+rVV10, the best at each charge that the defect held. A relaxation stops, often at its first step in the second functional, once it is predicted to gain under 4 meV more in the first or 8 meV in the second, and that gain is counted. One that runs out of steps may have up to 50 meV left. The size correction (after Kumagai and Oba) uses a static permittivity of 7 to 22 by axis.", "Aligned by the mean electrostatic potential, HSE06's valence-band top lies 0.37 eV below r²SCAN+rVV10's, and its conduction-band bottom 0.30 eV above r²SCAN+rVV10's, whose gap is 3.04 eV with the supercell's settings. These values leave out spin–orbit coupling, which narrows the ground state's gap by 0.24 eV. Unless it is said below, a deep level stays put while those edges move, so its depth changes by that edge's shift.", "At a charge of +1, its 5 nearest Th (at first 3.51 to 4.25 Å away) move about 0.05 Å outwards, its 4 nearest N (at first 3.73 Å away) move about 0.05 Å inwards, and its 8 nearest I (at first 4.11 to 4.21 Å away) move about 0.05 Å inwards. At a charge of 0, with one unpaired electron and 68% of the atoms' spin on four Th, its 5 nearest Th (at first 3.51 to 4.25 Å away) move by under 0.05 Å on average, its 4 nearest N (at first 3.73 Å away) move by under 0.05 Å on average, and its 8 nearest I (at first 4.11 to 4.21 Å away) move about 0.05 Å inwards. At a charge of −1, its 5 nearest Th (at first 3.51 to 4.25 Å away) move about 0.05 Å inwards, its 4 nearest N (at first 3.73 Å away) move about 0.05 Å outwards, and its 8 nearest I (at first 4.11 to 4.21 Å away) move about 0.05 Å inwards.", "At a charge of 0 the defect can capture a hole from the valence-band top, which frees 2.73 eV. The atoms then move, by 2.8 amu^½ Å in mass-weighted distance, and give 0.48 eV to phonons, so the emission peaks at 2.24 eV. Of that relaxation, 0.22 eV is the correction for the cell's size, mostly for the ions' polarisation beyond it. The motion and its forces are only those within the cell. By the forces that set off that motion, the phonons' mean energy is 44 meV, and so the Huang–Rhys factor is 11. That makes the band 0.34 eV wide at half its height in the cold, and 0.41 eV at 300 K. The two states' parabolas cross 2.6 eV up, which is the classical barrier to capture without light. Any error in HSE06's gap passes into these energies. Stiff modes rule the phonons' mean energy, so the Huang–Rhys factor is a lower bound. In our tests in GaN, this method's emission peaks were 0.15 to 0.9 eV too low.", "Much of the conduction-band bottom lies on Th, whose 5f levels r²SCAN+rVV10 misplaces, so the defect's levels are less sure than usual.", "With the Fermi level at the valence-band top, N on I's site and a distant vacancy of N together cost 3.3 eV less, so there this vacancy may turn into such a pair.", "I₂ and N₂ are taken as no richer than at 1000 K and 1 bar, and all else is at 0 K. With the Fermi level less than 1.71 eV above the valence-band top its energy is below zero, so it would form until it had pushed the Fermi level back.", "The level (0/−1) lies inside r²SCAN's own conduction band, and would leave the gap if it moved with that edge to HSE06's. HSE06 often makes so wide a gap too narrow, by a few tenths of an eV or, in the widest, by over 2 eV, so levels may lie further from one edge or both than is given, and one just inside the true gap may be missed. The edges' error also passes into the formation energies of charged states, and of those with a shallow or localised carrier."]}, "run_times": {"this_property": ["Our DFT code, r²SCAN single point, 2 runs (6 atoms): 3 s (64 k-points) and 8 s (256 k-points) on 4 vCPUs (Intel Xeon).", "Our DFT code, r²SCAN single point with band energies, 3 runs (6 atoms): from 4 s (64 k-points, bands at 10 k-points) to 9 s (64 k-points, bands at 55 k-points) on 4 vCPUs (Intel Xeon), summing to 18 s.", "Our DFT code, HSE06 single point with band energies (6 atoms, 36 k-points, bands at 2 k-points): 18 s on 16 vCPUs (Intel Xeon).", "Our DFT code, r²SCAN DFPT Γ-point phonons, permittivity and Born charges with their ground state (6 atoms, 64 k-points, 64-point k-mesh for the field's response in a reduced basis): 2.0 min on 4 vCPUs (Intel Xeon).", "pydefect, finite-size charge corrections, 7 runs: 2 to 3 s each on 4 vCPUs (AMD EPYC), summing to 17 s.", "Its runs, timed or not, include those on the perfect crystal, and any on an element, but not those behind its hull of competing phases."]}}